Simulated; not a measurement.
{"fragment": "H2O", "formula": "H2O", "covered_by": "cymene*, 1 in the cell, or 0.6 a nm²", "abbreviations": {"cymene": "p-cymene, C10H14"}, "face": "Ru(10-15)", "about": "Part of a network of reactions for the thermal atomic layer deposition of Ru on itself. The slab was cut from the crystal at rev-vdW-DF2's lattice (a = 2.711, c = 4.276 Å), and is 7.2 Å thick, with its lowest 50% of atoms held. It has narrow (0001) terraces, between steps of both close-packed sorts. In rev-vdW-DF2's tests of this slab with Cl, CO and an adatom, a finer k-mesh than the energies' moved an energy of adsorption by up to 0.01 eV (0.6%), a wider cell (where the site was the same) by 0.01 eV (0.6%), and more held layers by 0.13 eV (7.0%), where the percentages are of those energies' mean size.", "method": "Plane-wave PAW DFT in our DFT code. rev-vdW-DF2 made the structures and vibrations, from starts that learned potentials proposed, and r²SCAN+rVV10, optB88-vdW and RPBE are single points on those structures. optB88-vdW is close kin to rev-vdW-DF2, so their agreement shows little. RPBE has no dispersion, so it binds large fragments too weakly, to the slab and to each other. A star marks what is adsorbed. Energies are electronic, with no zero-point energy unless they say so. PET-MAD ran with D3 dispersion. The slab is Ru100, with its lowest 50 atoms held, in a cell of 1.69 nm² by 25 Å, with a dipole correction. Its k-mesh is 2×2 shifted for structures and 2×2 shifted for energies, which are extrapolated from a Gaussian smearing of 0.2 eV. Each energy had a search for lower electronic states. rev-vdW-DF2's also tested for a magnet, and the other methods have spin only where it found one. In a bond or a structure the slab's atoms are marked (s) and the layer's (l), and z is from the slab's highest atom under the layer alone. Atoms count as bonded within 1.22 times the sum of their covalent radii plus 0.1 Å, and hollows of different stacking aren't told apart. Wavenumbers are with the slab held still, so by the reduced mass the stretch of a bond to one of its atoms is too low, by up to about half where that atom is much the lighter. The layer is held still too, so the stretch of a heavy atom's bond to one of its light atoms can be several times too low. The layer's copies are spectators, and whatever the equation names is added to them. Every structure has that same count, which stay whole on the slab but are arranged anew, and its energy is taken against the layer alone, as its own search arranged it, which needn't be the lowest way. What is added can squeeze the spectators into the rest of a small cell, which can cost more than on a wide face at this coverage. Only a metal atom that is added, bare or in a complex, may bond to spectators, and not if one of its ligands is their like. Any other bond to one counts as another species, and so as another step. Whether such a layer would form, or last at a process's temperature, isn't tested here.", "the_layer_alone_in_rev-vdW-DF2": {"copies_by_their_bonds": {"C to 1 Ru (×5); H to 1 Ru": 1}}, "known_errors": ["Against 9 binding energies of H, O and small molecules on Ru, Rh and Ir, derived from measurements, the mean absolute error was 0.33 eV (29% of the mean size) in rev-vdW-DF2, 0.49 (43%) in r²SCAN+rVV10, 0.33 (29%) in optB88-vdW and 0.29 (25%) in RPBE. In rev-vdW-DF2, all of them were too strong. RPBE's error is mostly that of NH₃ and two alkanes, which it binds too weakly or not at all. In rev-vdW-DF2, 7 differences between them of over 0.2 eV (0.61 on average) were 25% off, and 100% had the right sign. So rev-vdW-DF2 missed our pass mark (0.2 eV and 25%, with differences under 50% off and 85% right in sign). Trends between faces are barely tested. No measured case had a halogen, a precursor or a large ligand, or was on Mo or a compound.", "That check is of clean faces. Among spectators only two values were checked, water's binding among O on Ru and CO's barrier to burning among O on Rh (with 0.44 of a layer, against the measured 0.5), and the mean absolute error was 0.18 eV (20% of the mean size) in rev-vdW-DF2, 0.33 (37%) in r²SCAN+rVV10, 0.18 (21%) in optB88-vdW and 0.27 (30%) in RPBE. These are too few for a pass.", "A lower arrangement may exist. A fragment that is no step's reactant has seldom had such a start.", "Of 161 random states and tops on covered faces, a search twice as long from another seed found one lower by over 0.1 eV for 29 (18%), by 1.12 eV at most, and only a higher one for 25. It found one for 1 of the 2 that had none.", "In 14 random cases with no spin in the narrower cells, VASP's r²SCAN+rVV10 gave the saddles' heights over their two ends within 0.008 eV of this program's on average (1.0% of their mean size), and 0.04 eV at worst."], "search": "The learned potential PET-MAD relaxed 66 starts, and then 32 changes to the lowest. Another learned potential relaxed the lowest again. DFT relaxed 4 of the proposed structures.", "reaction": "H2O(g) → H2O*", "its_energy_eV": {"covered": {"rev-vdW-DF2": -0.81, "r²SCAN+rVV10": -0.93, "optB88-vdW": -0.83, "RPBE": -0.4, "range": "0.53 eV, 71% of their mean size (0.12 eV without RPBE)", "signs": "agree"}, "clean": {"rev-vdW-DF2": -0.84, "r²SCAN+rVV10": -1.0, "optB88-vdW": -0.83, "RPBE": -0.41}}, "rise_from_the_clean_face_eV": {"rev-vdW-DF2": 0.02, "r²SCAN+rVV10": 0.06, "optB88-vdW": 0.0, "RPBE": 0.0, "range": "0.06 eV, of values near zero (0.06 eV without RPBE)", "signs": "too near zero to tell"}, "in_rev-vdW-DF2": {"bonded": "O to 1 Ru", "bonded_on_the_clean_face": "O to 1 Ru", "bonds_to_the_slab_Å": {"O1–Ru(s)": [2.27]}, "own_bonds_Å": {"O1–H2": 0.99, "O1–H3": 0.99}, "bader_charge_e": -0.0, "bader_charges_e": {"O1": -1.12, "H2": 0.56, "H3": 0.56}, "work_function_eV": {"the_layer_alone": 4.07, "with_it": 4.09}, "wavenumbers_cm-1": "84 104 169 247 554 624 1540 3392 3451", "to_the_nearest_spectators_Å": ["H3–H(l) 2.50"], "structure_Å": "O1 0.00 0.00 1.61; H2 -0.06 -0.96 1.39; H3 -0.87 0.34 1.30; Ru(s) 1.30 0.72 -0.10; H(l) -1.54 1.92 3.13"}, "notes": ["Some of the clean face's values are from a cell of another width."], "run_times": ["a search for a fragment's layers with the learned potential PET-MAD (220 atoms): 4,286 s on 16 vCPUs (AMD EPYC).", "anneals by molecular dynamics, and relaxations with a learned potential, and not DFT (124 atoms): 98 s on one shared H100.", "relaxations with a learned potential, and not DFT, 2 runs (124 to 127 atoms): 2 to 4 s each on one shared H100.", "rev-vdW-DF2 relaxation of a slab in our DFT code, 10 runs (124 to 127 atoms): 316 to 1,438 s each on 16 vCPUs (AMD EPYC, Intel Xeon).", "rev-vdW-DF2 single point on a slab in our DFT code, with a search for lower electronic states, 3 runs (124 to 127 atoms): 75 to 1,983 s each on 16 vCPUs (AMD EPYC, Intel Xeon).", "a search for a fragment's poses with the learned potential PET-MAD (103 atoms): 220 s on 16 vCPUs (Intel Xeon).", "a search for a fragment's poses among spectators with the learned potential PET-MAD (127 atoms): 470 s on 16 vCPUs (Intel Xeon).", "r²SCAN+rVV10 single point on a slab in our DFT code, with a search for lower electronic states, 2 runs (124 to 127 atoms): 368 to 389 s each on 16 vCPUs (AMD EPYC).", "optB88-vdW single point on a slab in our DFT code, with a search for lower electronic states, 2 runs (124 to 127 atoms): 65 to 89 s each on 16 vCPUs (AMD EPYC).", "RPBE single point on a slab in our DFT code, with a search for lower electronic states, 2 runs (124 to 127 atoms): 129 to 135 s each on 16 vCPUs (Intel Xeon).", "rev-vdW-DF2 force constants of an adsorbate by finite differences in our DFT code (127 atoms): 513 s on 16 vCPUs (AMD EPYC)."]}